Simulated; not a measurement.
{"formula": "Al", "space_group": "Fm-3m", "property": "relaxed structure and ground state", "method": {"name": "OFR2", "program": "VASP 6.6.1", "in_general": "The crystal is relaxed with density functional theory in VASP, a plane-wave PAW code, using OFR2, a meta-GGA functional that takes the density's Laplacian in place of the orbitals' kinetic energy, with spin. DFT starts from a learned potential's guess (PET-MAD or PET-OMat) where that lies near the starting structure, and from the starting structure too where the guess goes far. A few collinear magnetic orders are tried wherever a moment survives, and the relaxation keeps the starting symmetry unless such an order lowers it. All this is at 0 K, for perfectly ordered crystals, without zero-point energy, spin–orbit coupling, a Hubbard U or long-range dispersion forces. VASP gives the energies, forces and stresses, and our own optimiser moves the atoms and the cell, with the stress corrected for the finite cutoff. In our tests 14 of 17 magnets with up to four atoms gave a result, for 4 to 38 core-hours each, and most larger ones hadn't after three hours on 16 CPUs. Its stress missed its energy's slope by enough to move the volumes of elemental H, Mn and Fe by 4 to 5%, and its forces on Zr were noisy by up to 0.08 eV/Å. Two elements that it doesn't take here converged in it to energies that seem too low by over 0.1 eV per atom, and a compound could do the same."}, "values": {"volume_Å3_per_atom": 15.89, "density_g_per_cm3": 2.82, "formation_energy_eV_per_atom": 0.0, "band_gap_eV": 0.0, "magnetic_order": "none"}, "structure": {"cell": {"a": 3.991}, "sites": [["Al", "4a", 0, 0, 0]], "relaxed_in": "OFR2", "starting_structure": "a measured one from the Crystallography Open Database", "before_relaxation": {"space_group": "Fm-3m", "cell": {"a": 4.05}, "sites": [["Al", "4a", 0, 0, 0]]}}, "measured": ["Measured at 298 K: a = 4.050 Å (Straumanis, Journal of Applied Physics, 1949; COD 9012002). The relaxed volume is 4.3% smaller."], "notes_on_the_results": {"notes": ["Relaxed Al: space group Fm-3m, 1 atom in the primitive cell, 15.89 Å³ per atom, 2.82 g/cm³", "Neighbours: Al has 12 Al at 2.82 Å [cuboctahedron].", "Formation energy: 0.000 eV per atom, from fcc Al (space group Fm-3m).", "Magnetism: no moments survive from a start with parallel spins.", "Band gap (OFR2): none, so it is a metal. The density of states at the Fermi level, averaged over about 0.1 eV, is 0.40 per eV per atom."]}, "run_times": {"this_calculation": ["VASP, OFR2 single point (1 atom, 7×7×7 k-mesh, spin-polarised, light settings): 10 s on 4 vCPUs (AMD EPYC).", "The learned potential PET-OMat, finite-difference Hessian to precondition DFT's relaxation, 2 runs (1 atom): 9 to 10 s each on 4 vCPUs.", "VASP, OFR2 relaxation, 2 runs (1 atom, 3 steps): 28 s (14×14×14 k-mesh) and 71 s (19×19×19 k-mesh) on 4 vCPUs (AMD EPYC).", "VASP, OFR2 single point with band energies (1 atom, 14×14×14 k-mesh, bands at 232 k-points): 21 s on 4 vCPUs (AMD EPYC).", "Together these used 9.9 vCPU-minutes."]}}